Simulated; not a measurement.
{"series": "on α-cristobalite SiO₂(101) with 4.9 single silanols per nm²: first M(C₅H₅)₂ binds at O–H and loses Cp as CpH; and in this step O₃ adds across a C–C bond of the grafted group's Cp", "what_changes": "the central atom M", "about": "These values are gathered from the members' own records, and the series may have further members that aren't given here. A pair of members is compared in the methods that have both. The methods disagree on it if two put it in opposite orders, each by more than any stated margin, and it's otherwise too close to tell if one is within that margin. Signs are counted likewise. A percentage is null where the mean size is within the margin. Agreement between methods doesn't show that they're right.", "quantities": [{"quantity": "the barrier from the lowest earlier minimum on the surface to the saddle, in eV"}, {"quantity": "the largest rise on the whole way from the reactants to the products, any desorption included, in eV"}, {"quantity": "the saddle's energy from the gas, in eV"}, {"quantity": "the adsorption energy, in eV", "methods_and_checks": [{"for": ["Fe", "Ru"], "about": "Plane-wave PAW DFT on slabs in the DFT code, with no zero-point terms. A learned potential proposed the structures, r²SCAN+rVV10 converged them, and any other method is a single point on those. This sort of step hasn't been checked against measurements. Where 17 of our saddles' energies from the gas were set against experiments, mostly for small molecules on silicon and metals, r²SCAN+rVV10 was off by 0.38 eV on average (70% of their mean size), and too low in 16. On the same structures the error was 0.30 eV (55%) in rev-vdW-DF2, 0.28 eV (51%) in RPBE. RPBE has no dispersion term, so can put a state that dispersion binds, as it does a large adsorbed molecule, far too high. The methods' agreement is therefore also counted without it."}, {"for": ["Mg"], "about": "Plane-wave PAW DFT on slabs in the DFT code, with no zero-point terms. A learned potential proposed the structures, r²SCAN+rVV10 converged them, and any other method is a single point on those. This sort of step hasn't been checked against measurements. Where 17 of our saddles' energies from the gas were set against experiments, mostly for small molecules on silicon and metals, r²SCAN+rVV10 was off by 0.38 eV on average (70% of their mean size), and too low in 16. On the same structures the error was 0.30 eV (55%) in rev-vdW-DF2, 0.28 eV (51%) in RPBE. RPBE has no dispersion term, so can put a state that dispersion binds, as it does a large adsorbed molecule, far too high. The methods' agreement is therefore also counted without it. A value “on a cluster” is a hybrid's on the slab, corrected to the named method on a cluster that is cut from it, and so isn't independent of that hybrid's."}], "members": [{"member": "Fe", "note": "Its own record says why its value may be off, so it's left out here."}, {"member": "Mg", "note": "Its own record lists a doubt. Its path starts with a bond already parted, so its barrier may be only a later part's.", "r²SCAN+rVV10": -0.29, "HSE06-D3(BJ)": -0.1, "rev-vdW-DF2": -0.27, "RPBE": 0.01}, {"member": "Ru", "note": "Its own record lists a doubt. In its adsorbed state the surface is already a radical, so the gas has begun to react. The program warned of one of its states in rev-vdW-DF2.", "r²SCAN+rVV10": -1.19, "HSE06-D3(BJ)": -0.93, "rev-vdW-DF2": -0.96, "RPBE": -0.44}], "agreement": {"margin": 0.03, "all methods but RPBE": {"on_each_member's_sign": {"agree": 2, "disagree": 0}, "on_each_pair's_order": {"agree": 1, "disagree": 0}}, "all methods": {"on_each_member's_sign": {"agree": 1, "disagree": 0, "too_close_to_tell": 1}, "on_each_pair's_order": {"agree": 1, "disagree": 0}}, "HSE06-D3(BJ) against r²SCAN+rVV10": {"on_each_member's_sign": {"agree": 2, "disagree": 0}, "on_each_pair's_order": {"agree": 1, "disagree": 0}, "mean_difference": 0.225, "mean_absolute_difference_as_percent_of_the_mean_size": 30.4, "mean_absolute_difference_in_changes_between_members_as_percent_of_their_mean_size": 7.8}, "rev-vdW-DF2 against r²SCAN+rVV10": {"on_each_member's_sign": {"agree": 2, "disagree": 0}, "on_each_pair's_order": {"agree": 1, "disagree": 0}, "mean_difference": 0.125, "mean_absolute_difference_as_percent_of_the_mean_size": 16.9, "mean_absolute_difference_in_changes_between_members_as_percent_of_their_mean_size": 23.3}, "RPBE against r²SCAN+rVV10": {"on_each_member's_sign": {"agree": 1, "disagree": 0, "too_close_to_tell": 1}, "on_each_pair's_order": {"agree": 1, "disagree": 0}, "mean_difference": 0.525, "mean_absolute_difference_as_percent_of_the_mean_size": 70.9, "mean_absolute_difference_in_changes_between_members_as_percent_of_their_mean_size": 50.0}}}, {"quantity": "the reaction energy, in eV", "methods_and_checks": [{"for": ["Fe", "Ru"], "about": "Plane-wave PAW DFT on slabs in the DFT code, with no zero-point terms. A learned potential proposed the structures, r²SCAN+rVV10 converged them, and any other method is a single point on those. This sort of step hasn't been checked against measurements. Where 17 of our saddles' energies from the gas were set against experiments, mostly for small molecules on silicon and metals, r²SCAN+rVV10 was off by 0.38 eV on average (70% of their mean size), and too low in 16. On the same structures the error was 0.30 eV (55%) in rev-vdW-DF2, 0.28 eV (51%) in RPBE. RPBE has no dispersion term, so can put a state that dispersion binds, as it does a large adsorbed molecule, far too high. The methods' agreement is therefore also counted without it."}, {"for": ["Mg"], "about": "Plane-wave PAW DFT on slabs in the DFT code, with no zero-point terms. A learned potential proposed the structures, r²SCAN+rVV10 converged them, and any other method is a single point on those. This sort of step hasn't been checked against measurements. Where 17 of our saddles' energies from the gas were set against experiments, mostly for small molecules on silicon and metals, r²SCAN+rVV10 was off by 0.38 eV on average (70% of their mean size), and too low in 16. On the same structures the error was 0.30 eV (55%) in rev-vdW-DF2, 0.28 eV (51%) in RPBE. RPBE has no dispersion term, so can put a state that dispersion binds, as it does a large adsorbed molecule, far too high. The methods' agreement is therefore also counted without it. A value “on a cluster” is a hybrid's on the slab, corrected to the named method on a cluster that is cut from it, and so isn't independent of that hybrid's."}], "members": [{"member": "Fe", "note": "Its own record lists a doubt. In HSE06-D3(BJ) another of its products lies lower.", "r²SCAN+rVV10": -1.54, "HSE06-D3(BJ)": -1.12, "rev-vdW-DF2": -1.65, "RPBE": -0.69}, {"member": "Mg", "note": "Its own record lists a doubt. Its path starts with a bond already parted, so its barrier may be only a later part's.", "r²SCAN+rVV10": -1.81, "HSE06-D3(BJ)": -1.74, "rev-vdW-DF2": -1.62, "RPBE": -0.83}, {"member": "Ru", "note": "Its own record lists a doubt.", "r²SCAN+rVV10": -1.42, "HSE06-D3(BJ)": -1.45, "rev-vdW-DF2": -0.85, "RPBE": -0.24}], "agreement": {"margin": 0.03, "all methods but RPBE": {"on_each_member's_sign": {"agree": 3, "disagree": 0}, "on_each_pair's_order": {"agree": 1, "disagree": 1, "too_close_to_tell": 1}}, "all methods": {"on_each_member's_sign": {"agree": 3, "disagree": 0}, "on_each_pair's_order": {"agree": 1, "disagree": 1, "too_close_to_tell": 1}}, "HSE06-D3(BJ) against r²SCAN+rVV10": {"on_each_member's_sign": {"agree": 3, "disagree": 0}, "on_each_pair's_order": {"agree": 2, "disagree": 1}, "mean_difference": 0.153, "mean_absolute_difference_as_percent_of_the_mean_size": 10.9, "mean_absolute_difference_in_changes_between_members_as_percent_of_their_mean_size": 115.4}, "rev-vdW-DF2 against r²SCAN+rVV10": {"on_each_member's_sign": {"agree": 3, "disagree": 0}, "on_each_pair's_order": {"agree": 2, "disagree": 0, "too_close_to_tell": 1}, "mean_difference": 0.217, "mean_absolute_difference_as_percent_of_the_mean_size": 18.2, "mean_absolute_difference_in_changes_between_members_as_percent_of_their_mean_size": 174.4}, "RPBE against r²SCAN+rVV10": {"on_each_member's_sign": {"agree": 3, "disagree": 0}, "on_each_pair's_order": {"agree": 3, "disagree": 0}, "mean_difference": 1.0, "mean_absolute_difference_as_percent_of_the_mean_size": 63.1, "mean_absolute_difference_in_changes_between_members_as_percent_of_their_mean_size": 84.6}}}]}